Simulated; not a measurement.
{"formula": "Na6VI8", "space_group": "Fm-3m", "property": "refractive index and optical absorption", "method": {"name": "r²SCAN+U+rVV10 by independent particles, moved to HSE06's gap, without excitons, local fields, phonons or spin–orbit coupling", "program": "dft", "known_error": "We have no test on magnets, and in our tests on 54 other crystals with direct gaps over 1.2 eV, it missed the refractive index measured below the gap by 3% on average."}, "notes": ["In a magnet one shift for all transitions is crude, and those within an ion's own shell, which colour many such crystals, are missing. If p, d or f levels of I form a band edge, spin–orbit coupling mixes them, which can brighten a weak or forbidden transition, though not one that parity forbids.", "The onsets share the error of HSE06's gap. In our tests on 44 magnetic insulators of 3d metals, HSE06 missed the measured gap, mostly an edge of absorption, by 0.7 eV on average, and was usually too wide.", "The remaining notes are on the crystal's structure and ground state.", "In our tests on five chlorides and bromides, the gap in r²SCAN with a U was up to 1.5 eV too narrow.", "r²SCAN+U+rVV10 can choose the wrong magnetic order, or give one to a crystal that really has none."], "caution": "Some of these results are doubtful; see the notes after them.", "values": {"refractive_index_at_long_wavelengths": 1.84, "electronic_permittivity": 3.39, "refractive_index_at_589_nm": 1.88, "abbe_number": 29, "onset_of_direct_absorption_at_1_per_μm_eV": 4.86, "onset_above_band_gap_eV": 0.82, "onset_of_direct_absorption_at_10_per_μm_eV": 4.98, "direct_absorption_at_589_nm_per_μm": 0, "efficiency_of_an_ideal_solar_cell_0.5_μm_thick_by_direct_absorption_percent": 0.0}, "structure": {"cell": {"a": 12.659}, "sites": [["Na", "24d", 0, 0.25, 0.25], ["V", "4a", 0, 0, 0], ["I", "8c", 0.25, 0.25, 0.25], ["I", "24e", 0.2308, 0, 0]], "relaxed_in": "r²SCAN+U+rVV10 (U = 1 eV on V)", "starting_structure": "a calculated one, made by putting other elements into a structure from the Materials Project or the Crystallography Open Database and relaxing it with the learned potential PET-OMat"}, "ground_state": {"method": "r²SCAN+U+rVV10", "program": "dft", "energy_above_hull_meV_per_atom": 15, "magnetic_order": "antiferromagnetic", "kind_of_order_is_decided_in_this_method": false}, "notes_on_the_results": {"notes": ["Every transition is moved up by 0.99 eV, which makes the least direct gap 4.03 eV, as in HSE06. That is also its band gap.", "The transition across r²SCAN+U+rVV10's least direct gap is forbidden or nearly so: its Kane energy 2|p|²/m is under 0.01 eV. The first transition at that point whose mean Kane energy is 1 eV or more lies 2.37 eV higher.", "Direct absorption that is under 1 per μm, but can still matter in a thick piece, begins at the least direct gap of 4.03 eV.", "The polarisations' onsets lie close together: their spread, from where one reaches 1 per μm to where all do, is 0.05 eV.", "Up to 11 eV, the mean ε₂, smoothed by 0.1 eV, has peaks of 0.62 at 5.0 eV, 8.2 at 8.1 eV and 6.2 at 9.5 eV.", "The order of its spins splits polarisations that the given structure makes alike, so the spread of the onsets is unsure, and the birefringence may owe something to that order.", "The remaining notes are on the crystal's structure and ground state.", "The magnetic order is undecided, since the lowest states are too close to rank with confidence. The spins lie 9.0 Å or more apart and hardly couple, so they would be paramagnetic at all but the lowest temperatures.", "The gap depends on the order: in r²SCAN+U+rVV10 and on the same k-points, another state, with a net moment of 3.0 μB per formula unit, has a gap that is 0.08 eV narrower."]}, "run_times": {"this_property": ["HSE06 single point with band energies (30 atoms, 8 k-points, bands at 3 k-points, spin-polarised): 97 s on 32 vCPUs (Intel Xeon).", "r²SCAN+U+rVV10 single point with independent-particle optics (30 atoms, 54 k-points, 386 bands, k·p interpolation between the k-points, spin-polarised): 4.3 min on 16 vCPUs (Intel Xeon).", "r²SCAN+U+rVV10 single point with independent-particle optics (30 atoms, 54 k-points, 1 k-point for the optics, 80 empty bands, spin-polarised): 2.1 min on 16 vCPUs (Intel Xeon).", "Together these used 2.6 vCPU-hours."]}}